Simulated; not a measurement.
{"formula": "BaCa2Pt9", "space_group": "R-3m", "property": "plasma frequency and Fermi velocity", "method": {"name": "r²SCAN", "program": "The DFT code and BoltzTraP2 26.3.1", "known_error": "In our tests on 28 metals, its plasma frequencies missed the measured ones by 13% in the median and were mostly too high, most of all in the magnets Fe and FeSn, at 1.7 and 2.6 times the measured."}, "notes": ["BoltzTraP2 interpolated the bands from 290 irreducible k-points. The sums over the Fermi surface are at 300 K, without spin–orbit coupling. The plasma frequency is Drude's, unscreened. All electrons are taken to have one mean free path λ, which isn't calculated. Correlations that make electrons heavier are left out."], "structure": {"cell": {"a": 5.471, "c": 26.322}, "sites": [["Ba", "3a", 0, 0, 0], ["Ca", "6c", 0, 0, 0.1418], ["Pt", "3b", 0, 0, 0.5], ["Pt", "6c", 0, 0, 0.3315], ["Pt", "18h", 0.1653, 0.8347, 0.2482]], "relaxed_in": "r²SCAN", "starting_structure": "a calculated one from the Alexandria database"}, "values": {"plasma_frequency_eV": 3.41, "rms_fermi_velocity_1e5_m_per_s": 4.43, "resistivity_times_mean_free_path_1e-16_ohm_m2": 20.1, "lowest_plasma_frequency_eV": 2.14, "highest_plasma_frequency_eV": 3.89, "resistivity_times_mean_free_path_along_best_axis_1e-16_ohm_m2": 15.7, "resistivity_times_mean_free_path_along_worst_axis_1e-16_ohm_m2": 45.8}, "ground_state": {"method": "r²SCAN", "program": "dft", "energy_above_hull_meV_per_atom": 0, "magnetic_order": "none"}, "notes_on_the_results": {"notes": ["The plasma frequency is 3.89 eV in the ab plane and 2.14 along c, with a root mean square of 3.41. On their own k-mesh, these sums have 0.43 states per eV and atom at the Fermi level.", "The resistivity times λ is 15.7 × 10⁻¹⁶ Ω m² in the ab plane and 45.8 along c, with a harmonic mean of 20.1."]}, "run_times": {"this_property": ["r²SCAN single point with band energies (12 atoms, 196 k-points, bands at 48 k-points): 27 s on 4 vCPUs (AMD EPYC).", "r²SCAN single point with band energies, 4 runs (12 atoms, 196 k-points): from 11 s (bands at 98 k-points) to 32 s (bands at 320 k-points) on 16 vCPUs (AMD EPYC), summing to 97 s.", "BoltzTraP2, band interpolation and Boltzmann transport, 3 runs (12 atoms, 7 bands): from 5 s (48 irreducible k-points) to 6 s (290 irreducible k-points) on 4 vCPUs (AMD EPYC), summing to 17 s.", "Together these used 29 vCPU-minutes."]}}